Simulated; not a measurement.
{"film": "amorphous In–Ga–Zn oxide (In:Ga:Zn = 10:1:1)", "defect": "one added H", "series": "Added H atoms in amorphous In–Ga–Zn oxide (In:Ga:Zn = 10:1:1), from site to site", "method": "Plane-wave PAW DFT in our DFT code, at the one k-point (¼, ¼, ¼) and at the film's own fixed lattice. r²SCAN found the structures, with the middle of a smooth cutoff at 330 eV in the searches and then at 540 eV. HSE06, DD-PBE0 and HISS are single points at those structures, at 510 eV. DD-PBE0 has 1/ε∞ = 0.25 of exact exchange, by the film's calculated ε∞, and HISS is a double range-separated hybrid. An even number of electrons was relaxed without spin, and then tested for a lower magnetic state in r²SCAN, but in the hybrids only at saddles with a narrow gap. \"HSE06, relaxed\" is no single point, but has each structure converged again in HSE06. At each charge DFT relaxed starting structures about the site, and for a full shell that stayed there a learned potential proposed more. The lowest form at the site was taken, which needn't be the lowest in the cell. Where hops were searched, it then settled, step by step, into any lower minimum that it reaches with its electrons kept, either over less than 0.2 eV or, if that minimum is no hop away, by a way no higher than its lowest hop. Values are for the settled form unless they say otherwise. H was searched throughout one sphere, of radius 3.5 Å about an O, so its forms lie at different places. At +1 it's a hydroxyl. At −1 it was searched as H⁻ on metal, and separately as a hydroxyl beside two electrons that metals trap within 4.2 Å of the H, and a level takes the lower of those in each method unless it says otherwise. That second search mostly began by drawing two metals together as the O between them made way. It had no learned potential, hops or settling, so how fast its form arises is unknown, and charge 0 wasn't started from it. A hop moves an O or H by over 1.5 Å to another site, or changes what an H is bonded to. It keeps any trapped electrons at every minimum and saddle on its way, and in r²SCAN has a barrier back of at least 0.15 eV. Its barrier is r²SCAN's highest saddle over the start, with no zero-point energy or correction for images. Where it has several, those within 0.1 eV of that one were tested too, and some lower ones, as where its prefactor is large. Its rate adds the waiting time over any of them that lengthens the wait by a quarter or more in some method. An untested one may still be the slowest. A rate is along that one way, and counts no time in any minimum but the start. A hop's end may fall further. A single hop may be undone, so these aren't the activation energies of diffusion. Climbing-image nudged elastic bands (NEBs) ran towards the likeliest neighbouring minima. A saddle was sought at each hump, and any that converged was relaxed down both sides, until saddles, or NEBs with no hump, joined the two ends, or a few rounds had run. The lowest hops found are given, with each sort of end in turn. Rates are from harmonic transition-state theory with quantum modes and no thermal expansion, times Skodje and Truhlar's tunnelling factor for a parabolic barrier. A prefactor is one saddle's rate divided by exp(−barrier/kT), so it includes the zero-point energy, which the barrier leaves out. Every method's rate has r²SCAN's prefactor, in which any other mode within 15 cm⁻¹ of zero counts as 15. The modes are the whole cell's, at the lower cutoff. Structures and charges are r²SCAN's. In, Ga and Zn count as bonded to O within 2.65, 2.35 and 2.5 Å, and to H within 2.45, 2.2 and 2.25. A bond to O is broken or made if it passes that by 0.15 Å on both sides. Coordinates are in Å from the O, the vacant site, the H or the middle of two H.", "film's_making": "The film is modelled by 7 cubic, periodic and stoichiometric cells of 177 atoms, with no surface and no hydrogen of their own. A learned potential cooled each from a melt, at 30 K/ps from 1,900 to 700 K, at no pressure. Most compositions were cooled more slowly, but those like this one then tend to crystallise. 1 more of this film's cells was dropped for beginning to crystallise. r²SCAN relaxed the cells to zero pressure, though a cube keeps a shear stress of about 1 GPa, and aged them: it put a vacancy (neutral, and +2) or a proton at each O, or a hydride beside each metal atom, relaxed, undid that and relaxed again, and kept any form that was over 0.04 eV lower with no O–O or metal–metal bond. A wider search can still find lower ones. A sputtered or ALD film isn't made so, and its structure may differ.", "known_errors": "At 34 sites r²SCAN's search was repeated with twice the effort and another seed. Of their 50 lowest barriers, 37 stayed within 0.05 eV. The rest moved by a median of 24%, and three several-fold, mostly as the defect began in another form. At the full cutoff and with opposite finite differences, 12 hops' r²SCAN prefactors moved by 0.08 of a decade (root mean square; 20%), but the harmonic approximation itself wasn't tested. Converged again in cells eight times as large, in r²SCAN at the lower cutoff, 61 barriers moved by 0.10 eV (root mean square; 12% of their mean), and most where the defect rearranges the film widely. Nine more had saddles whose filled level lay over r²SCAN's conduction edge or within 0.3 eV of it, and at least four of those ionised. Even with their electrons kept at the defect, the nine fell by 25% on average (17% in HSE06 at those structures), and two by over 75%. At the same structures, 31 r²SCAN barriers differed in VASP by 0.05 eV (root mean square; 6%). Against the RPA at the same structures, 36 barriers of defects with H were on average 12% lower in r²SCAN, and 7 to 8% in HSE06 and DD-PBE0, while HISS's scattered by 12%. For 24 of bare vacancies, the root mean square difference was 5% in HSE06 and DD-PBE0, 10% in r²SCAN and 14% in HISS. ", "lab_check": "We found no measurement of single hops in a film, or of H⁻'s, so only H⁺'s long-range diffusion was tested. For H⁺ in crystalline In₂O₃, HSE06's diffusivity at 450 °C was 6 times the measured one, within our bar of 30 times, but its activation energy was 44% (0.21 eV) too high, which misses our bar of 25%. In amorphous InGaZnO₄, HSE06's diffusivity (a geometric mean of eight cells) was off from four measured ones by a factor of 12 (from the logarithms' root mean square), within the bar of 30, being about 12 times too low at 100 °C and 19 times too high at 400. Its activation energy was 54% (0.44 eV) over the slope through those four, which misses the bar of 25%, and the other methods' were 46 to 68% over. The search was widened after the first comparison, in which HSE06 had a factor of 14 and 61%. The four are from one study, by way of a later paper's figure, of films rich in H whose ratio we took to be 1:1:1, and don't lie on one line: deuterium's slope up to 200 °C is 0.89 eV, and H's from 300 °C is 1.29. In crystalline ZnO, where we set no bar as measured slopes disagree, HSE06's diffusivity at 300 °C was about 85 times two measured ones, which traps may lower. Models of films' anneals and transistors' drift that were built on like calculations have missed their tests against measurements.", "cell": {"atoms": "In60 Ga6 Zn6 O105", "side_Å": 13.31, "film's_density_g/cm³": 6.57}, "site": "cell 6, site 122, an O that was chosen at random, apart from its cell's others", "charges": [{"charge": "+1", "start": {"hydrogen_is": "a hydroxyl", "hydrogen": [{"nearest_O_Å": 0.968, "next_O_Å": 2.6, "between_those_O_Å": 3.48, "nearest_O's_metals": "Zn at 2.05 Å (5 O), In at 2.26 Å (6 O), In at 2.27 Å (6 O)", "Bader_charge_e": 0.57}]}, "search": "16 relaxations at neighbouring places, 25 NEBs and 30 saddles", "hops": [{"hop": "the proton moves to another O", "saddles_on_the_way": 1, "H_moves_Å": [2.42], "film's_change": {"furthest_move": "O by 0.62 Å", "move_over_0.5_Å": "1 O", "bonds_broken": "1 Zn–O", "bonds_made": "1 Zn–O"}, "saddle": {"its_unstable_mode_moves_most": "H", "hydrogen": [{"nearest_O_Å": 1.216, "next_O_Å": 1.23, "between_those_O_Å": 2.38, "nearest_O's_metals": "Zn at 2.00 Å (4 O), In at 2.22 Å (6 O), In at 2.28 Å (6 O)", "Bader_charge_e": 0.6}], "atoms_within_3.5_Å_of_the_moving_H_xyz": "H 0.00 0.00 0.00; O 0.83 -0.84 0.30; O -0.97 0.43 -0.62; In -0.06 -1.13 -1.78; In -0.10 -0.94 2.31; In -2.60 -0.98 -0.03; O 1.54 -0.04 -2.55; In -0.99 2.42 -1.49; O -1.58 -2.15 1.54; O -1.46 0.81 2.63; Zn 1.79 -2.59 0.43; O -1.49 -2.62 -1.26; O 2.53 2.11 0.42; In 2.88 1.04 -1.46; O 1.40 0.22 3.18", "imaginary_wavenumber_cm⁻¹": 1008}, "end": {"hydrogen_is": "a hydroxyl", "hydrogen": [{"nearest_O_Å": 0.973, "next_O_Å": 2.02, "between_those_O_Å": 2.65, "nearest_O's_metals": "In at 2.19 Å (6 O), In at 2.20 Å (6 O), In at 2.32 Å (6 O)", "Bader_charge_e": 0.58}]}, "end_over_the_start_eV": {"r²SCAN": 0.31, "HSE06": 0.3, "DD-PBE0": 0.3, "HISS": 0.29, "HSE06, relaxed": 0.31}, "barrier_eV": {"r²SCAN": 0.62, "HSE06": 0.61, "DD-PBE0": 0.62, "HISS": 0.68, "HSE06, relaxed": 0.63}, "barrier's_range_across_methods": {"eV": 0.07, "percent_of_their_mean": 11}, "zero-point_change_eV": -0.11, "rates": {"100 °C": {"prefactor_THz": 72.0, "log10_of_the_rate_per_second": {"r²SCAN": 5.5, "HSE06": 5.6, "DD-PBE0": 5.4, "HISS": 4.6, "HSE06, relaxed": 5.3}, "range_in_decades": 0.9, "H's_rate_over_D's": 5.1}, "250 °C": {"prefactor_THz": 19.0, "log10_of_the_rate_per_second": {"r²SCAN": 7.3, "HSE06": 7.4, "DD-PBE0": 7.3, "HISS": 6.7, "HSE06, relaxed": 7.2}, "range_in_decades": 0.7, "H's_rate_over_D's": 3.2}, "400 °C": {"prefactor_THz": 9.6, "log10_of_the_rate_per_second": {"r²SCAN": 8.4, "HSE06": 8.4, "DD-PBE0": 8.3, "HISS": 7.9, "HSE06, relaxed": 8.3}, "range_in_decades": 0.5, "H's_rate_over_D's": 2.5}}}, {"hop": "the proton moves to another O", "saddles_on_the_way": 1, "H_moves_Å": [1.49], "film's_change": {"furthest_move": "O by 0.63 Å", "move_over_0.5_Å": "2 O", "bonds_broken": "1 In–O and 1 Zn–O", "bonds_made": "1 Zn–O"}, "saddle": {"its_unstable_mode_moves_most": "H", "hydrogen": [{"nearest_O_Å": 1.208, "next_O_Å": 1.28, "between_those_O_Å": 2.41, "nearest_O's_metals": "In at 2.12 Å (6 O), In at 2.15 Å (5 O), In at 2.30 Å (6 O)", "Bader_charge_e": 0.61}], "atoms_within_3.5_Å_of_the_moving_H_xyz": "H 0.00 0.00 0.00; O -0.05 0.45 1.12; O -0.53 -0.66 -0.96; In -1.88 -0.60 0.91; Zn 0.24 -2.44 -0.86; O 2.59 -0.26 0.70; In 0.06 2.59 0.98; O 0.92 2.49 -1.02; O -0.58 -2.69 1.00; In 1.74 0.17 2.54; O 2.02 -2.04 -1.58; In -1.61 -0.77 -2.86; In 1.26 1.35 -2.85", "imaginary_wavenumber_cm⁻¹": 1179}, "end": {"hydrogen_is": "a hydroxyl", "hydrogen": [{"nearest_O_Å": 0.983, "next_O_Å": 2.07, "between_those_O_Å": 2.71, "nearest_O's_metals": "In at 2.16 Å (6 O), In at 2.21 Å (5 O), In at 2.31 Å (6 O)", "Bader_charge_e": 0.61}]}, "end_over_the_start_eV": {"r²SCAN": 0.59, "HSE06": 0.57, "DD-PBE0": 0.57, "HISS": 0.55, "HSE06, relaxed": 0.59}, "barrier_eV": {"r²SCAN": 0.87, "HSE06": 0.87, "DD-PBE0": 0.87, "HISS": 0.91, "HSE06, relaxed": 0.88}, "barrier's_range_across_methods": {"eV": 0.04, "percent_of_their_mean": 5}, "zero-point_change_eV": -0.11, "rates": {"100 °C": {"prefactor_THz": 250.0, "log10_of_the_rate_per_second": {"r²SCAN": 2.7, "HSE06": 2.7, "DD-PBE0": 2.6, "HISS": 2.1, "HSE06, relaxed": 2.5}, "range_in_decades": 0.6, "H's_rate_over_D's": 5.7}, "250 °C": {"prefactor_THz": 60.0, "log10_of_the_rate_per_second": {"r²SCAN": 5.4, "HSE06": 5.4, "DD-PBE0": 5.4, "HISS": 5.0, "HSE06, relaxed": 5.3}, "range_in_decades": 0.4, "H's_rate_over_D's": 3.4}, "400 °C": {"prefactor_THz": 29.0, "log10_of_the_rate_per_second": {"r²SCAN": 7.0, "HSE06": 7.0, "DD-PBE0": 6.9, "HISS": 6.7, "HSE06, relaxed": 6.9}, "range_in_decades": 0.3, "H's_rate_over_D's": 2.6}}}, {"hop": "the proton moves to another O", "saddles_on_the_way": 2, "at_the_highest": "H turns on its O", "H_moves_Å": [3.69], "film's_change": {"furthest_move": "O by 0.58 Å", "move_over_0.5_Å": "1 O", "bonds_broken": "1 Zn–O", "bonds_made": "1 Zn–O"}, "saddle": {"its_unstable_mode_moves_most": "H", "hydrogen": [{"nearest_O_Å": 0.966, "next_O_Å": 2.17, "between_those_O_Å": 3.03, "nearest_O's_metals": "Zn at 1.95 Å (4 O), In at 2.22 Å (6 O)", "Bader_charge_e": 0.52}], "atoms_within_3.5_Å_of_the_moving_H_xyz": "H 0.00 0.00 0.00; O 0.93 -0.01 -0.28; O -1.61 -1.00 1.07; In -0.27 0.06 2.17; O -1.22 1.43 -1.17; In -0.17 -0.01 -2.21; Zn 1.80 -1.71 0.08; O -1.57 -1.55 -1.68; In -2.74 0.14 -0.47; O 0.96 -1.88 1.94; O 1.29 1.24 2.79; O -1.62 1.83 2.34; O 0.74 -3.34 -0.37", "imaginary_wavenumber_cm⁻¹": 445}, "end": {"hydrogen_is": "a hydroxyl", "hydrogen": [{"nearest_O_Å": 1.004, "next_O_Å": 1.64, "between_those_O_Å": 2.59, "nearest_O's_metals": "Zn at 2.04 Å (4 O), In at 2.13 Å (6 O), In at 2.36 Å (6 O)", "Bader_charge_e": 0.61}]}, "end_over_the_start_eV": {"r²SCAN": 0.25, "HSE06": 0.19, "DD-PBE0": 0.19, "HISS": 0.15, "HSE06, relaxed": 0.2}, "barrier_eV": {"r²SCAN": 0.91, "HSE06": 0.86, "DD-PBE0": 0.86, "HISS": 0.84, "HSE06, relaxed": 0.87}, "barrier's_range_across_methods": {"eV": 0.06, "percent_of_their_mean": 7}, "zero-point_change_eV": 0.01, "other_saddles_that_slow_it": [{"over_r²SCAN's_highest_eV": {"r²SCAN": 0.0, "HSE06": -0.05, "DD-PBE0": -0.05, "HISS": -0.09}, "imaginary_wavenumber_cm⁻¹": 1091, "zero-point_change_eV": -0.06, "prefactor_THz": {"100 °C": 16.0, "250 °C": 5.2, "400 °C": 2.9}}], "rates": {"100 °C": {"prefactor_THz": 14.0, "log10_of_the_rate_per_second": {"r²SCAN": 0.6, "HSE06": 1.4, "DD-PBE0": 1.4, "HISS": 1.7, "HSE06, relaxed": 1.3}, "range_in_decades": 1.1, "H's_rate_over_D's": 3.2}, "250 °C": {"prefactor_THz": 15.0, "log10_of_the_rate_per_second": {"r²SCAN": 3.8, "HSE06": 4.6, "DD-PBE0": 4.5, "HISS": 4.9, "HSE06, relaxed": 4.5}, "range_in_decades": 1.1, "H's_rate_over_D's": 2.7}, "400 °C": {"prefactor_THz": 16.0, "log10_of_the_rate_per_second": {"r²SCAN": 5.6, "HSE06": 6.2, "DD-PBE0": 6.2, "HISS": 6.5, "HSE06, relaxed": 6.2}, "range_in_decades": 1.0, "H's_rate_over_D's": 2.3}}, "notes": ["Its rates, and H's over D's (in r²SCAN), count the other saddle given too, while the barrier and the prefactor beside them are those of r²SCAN's highest alone. A height over it is from single points at both saddles, as the search left them, with spin tested only at a narrow gap. Relaxed HSE06 takes HSE06's."]}]}, {"charge": "−1", "start": {"hydrogen_is": "H on metal", "hydrogen": [{"nearest_O_Å": 2.422, "its_metals": "In at 1.92 Å (5 O), In at 2.12 Å (5 O)", "Bader_charge_e": -0.5}]}, "search": "62 relaxations at neighbouring places, 18 NEBs and 28 saddles", "ionising": "It can give electrons to the conduction band, as it becomes a hydroxyl. In r²SCAN the lowest such way found has its top 0.83 eV over the start. That is only an upper bound, and has no rate, since the band lies well over its true edge at this k-point.", "hops": [{"hop": "H moves among the metals", "saddles_on_the_way": 2, "at_the_highest": "a rearrangement on the way", "H_moves_Å": [2.58], "film's_change": {"furthest_move": "O by 1.23 Å", "move_over_0.5_Å": "4 O", "bonds_broken": "2 In–O and 1 Zn–O", "bonds_made": "2 In–O"}, "saddle": {"its_unstable_mode_moves_most": "O", "hydrogen": [{"nearest_O_Å": 2.367, "its_metals": "In at 1.92 Å (5 O), In at 2.13 Å (5 O), Ga at 2.17 Å (4 O)", "Bader_charge_e": -0.5}], "moving_O's_metals": "In at 2.09 Å (5 O), In at 2.16 Å (6 O), In at 2.57 Å (6 O)", "atoms_within_3.5_Å_of_the_moving_O_xyz": "O 0.00 0.00 0.00; In -1.09 -0.88 1.54; In 2.03 -0.11 0.73; In 0.28 -2.23 -1.25; In -0.05 2.66 0.36; O 0.89 -1.05 2.31; O -0.26 -0.68 -2.69; O 2.26 -1.59 -0.83; O 2.43 1.43 -0.72; O -1.80 2.02 1.25; In 1.25 1.13 -2.51; O -2.99 -0.62 0.53; O -0.01 2.70 -1.74; O -2.57 1.06 -2.11", "imaginary_wavenumber_cm⁻¹": 155}, "end": {"hydrogen_is": "H on metal", "hydrogen": [{"nearest_O_Å": 2.294, "its_metals": "Ga at 1.83 Å (4 O), In at 2.04 Å (5 O), In at 2.45 Å (6 O)", "Bader_charge_e": -0.49}]}, "end_over_the_start_eV": {"r²SCAN": 0.03, "HSE06": 0.04, "DD-PBE0": 0.04, "HISS": 0.06, "HSE06, relaxed": 0.02}, "barrier_eV": {"r²SCAN": 0.32, "HSE06": 0.4, "DD-PBE0": 0.4, "HISS": 0.49, "HSE06, relaxed": 0.42}, "barrier's_range_across_methods": {"eV": 0.16, "percent_of_their_mean": 40}, "zero-point_change_eV": -0.02, "rates": {"100 °C": {"prefactor_THz": 11.0, "log10_of_the_rate_per_second": {"r²SCAN": 8.7, "HSE06": 7.7, "DD-PBE0": 7.7, "HISS": 6.5, "HSE06, relaxed": 7.4}, "range_in_decades": 2.2, "H's_rate_over_D's": 1.0}, "250 °C": {"prefactor_THz": 10.0, "log10_of_the_rate_per_second": {"r²SCAN": 9.9, "HSE06": 9.2, "DD-PBE0": 9.2, "HISS": 8.3, "HSE06, relaxed": 9.0}, "range_in_decades": 1.6, "H's_rate_over_D's": 1.0}, "400 °C": {"prefactor_THz": 10.0, "log10_of_the_rate_per_second": {"r²SCAN": 10.6, "HSE06": 10.0, "DD-PBE0": 10.0, "HISS": 9.4, "HSE06, relaxed": 9.9}, "range_in_decades": 1.2, "H's_rate_over_D's": 1.0}}}, {"hop": "H moves among the metals", "saddles_on_the_way": 1, "H_moves_Å": [3.85], "film's_change": {"furthest_move": "O by 0.82 Å", "move_over_0.5_Å": "1 O", "bonds_broken": "1 Zn–O"}, "saddle": {"its_unstable_mode_moves_most": "H", "hydrogen": [{"nearest_O_Å": 2.122, "its_metals": "In at 1.79 Å (5 O), In at 1.93 Å (5 O)", "Bader_charge_e": -0.38}], "atoms_within_3.5_Å_of_the_moving_H_xyz": "H 0.00 0.00 0.00; In 1.56 -0.26 0.84; In -0.78 -1.63 -0.66; O -2.01 0.66 -0.18; O 1.07 1.88 -0.62; Ga -0.77 2.01 -0.71; O 0.08 -2.06 1.21; O 2.29 -0.93 -1.04; O -1.27 -0.98 -2.77; In 2.25 0.83 -2.23; In -2.96 0.54 1.64; O -1.60 1.94 -2.41", "imaginary_wavenumber_cm⁻¹": 244}, "end": {"hydrogen_is": "H on metal", "hydrogen": [{"nearest_O_Å": 2.482, "its_metals": "In at 1.76 Å (5 O), In at 1.85 Å (5 O)", "Bader_charge_e": -0.42}]}, "end_over_the_start_eV": {"r²SCAN": -1.12, "HSE06": -1.15, "DD-PBE0": -1.16, "HISS": -1.33, "HSE06, relaxed": -1.15}, "barrier_eV": {"r²SCAN": 0.59, "HSE06": 0.58, "DD-PBE0": 0.58, "HISS": 0.59, "HSE06, relaxed": 0.6}, "barrier's_range_across_methods": {"eV": 0.01, "percent_of_their_mean": 2}, "zero-point_change_eV": 0.02, "rates": {"100 °C": {"prefactor_THz": 3.1, "log10_of_the_rate_per_second": {"r²SCAN": 4.6, "HSE06": 4.6, "DD-PBE0": 4.6, "HISS": 4.5, "HSE06, relaxed": 4.4}, "range_in_decades": 0.2, "H's_rate_over_D's": 1.0}, "250 °C": {"prefactor_THz": 3.8, "log10_of_the_rate_per_second": {"r²SCAN": 6.9, "HSE06": 7.0, "DD-PBE0": 6.9, "HISS": 6.9, "HSE06, relaxed": 6.8}, "range_in_decades": 0.1, "H's_rate_over_D's": 1.1}, "400 °C": {"prefactor_THz": 4.2, "log10_of_the_rate_per_second": {"r²SCAN": 8.2, "HSE06": 8.3, "DD-PBE0": 8.2, "HISS": 8.2, "HSE06, relaxed": 8.2}, "range_in_decades": 0.1, "H's_rate_over_D's": 1.1}}}]}], "note_on_the_runs": "A run of rough relaxations has up to four, with the time of all and the steps of the longest.", "run_times": ["rough r²SCAN relaxations of a search, in our DFT code, 22 runs (178 atoms): 124 to 482 s each on 8 vCPUs (AMD EPYC, Intel Xeon).", "rough r²SCAN bands, with their saddles and descents, in our DFT code, 43 runs (178 atoms): 113 to 2,100 s each on 8 vCPUs (AMD EPYC, Intel Xeon).", "r²SCAN saddle search and single point, in our DFT code, 6 runs (178 atoms): 243 to 889 s each on 8 vCPUs (AMD EPYC, Intel Xeon).", "single points in HSE06, DD-PBE0, HISS, with the search for lower states, in our DFT code, 4 runs (178 atoms): 809 to 2,466 s each on 16 vCPUs (AMD EPYC, Intel Xeon).", "HSE06 saddle search and single point, in our DFT code, 2 runs (178 atoms): 755 to 865 s each on 16 vCPUs (AMD EPYC).", "r²SCAN relaxation and single point, in our DFT code, 5 runs (178 atoms): 202 to 708 s each on 8 vCPUs (AMD EPYC, Intel Xeon).", "single points in HSE06, DD-PBE0, HISS, with the search for lower states, in our DFT code, 6 runs (178 atoms): 41 to 59 s each on one H100.", "HSE06 relaxation and single point, in our DFT code, 3 runs (178 atoms): 26 to 33 s each on one H100.", "the whole cell's rough r²SCAN force constants, by finite differences, in our DFT code, 6 runs (178 atoms): 14,690 to 34,370 s each on 4 vCPUs (AMD EPYC, Intel Xeon).", "HSE06 saddle search and single point, in our DFT code, 3 runs (178 atoms): 34 to 39 s each on one H100.", "HSE06 relaxation and single point, in our DFT code, 2 runs (178 atoms): 469 to 531 s each on 16 vCPUs (AMD EPYC).", "the whole cell's rough r²SCAN force constants, by finite differences, in our DFT code, 2 runs (178 atoms): 228 to 251 s each on one H100.", "single points in r²SCAN, HSE06, DD-PBE0, HISS, with the search for lower states, in our DFT code, 2 runs (178 atoms): 49 to 57 s each on one H100."]}